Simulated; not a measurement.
{"formula": "Ta3Rh3Pd2", "space_group": "Pmmm", "property": "relaxed structure and formation energy", "method": {"name": "r²SCAN", "program": "dft", "known_error": "On alloys and other crystals with few anions or none in our tests, it missed measured formation enthalpies by 0.05 eV per atom and volumes by 1.5% on average. Its competing phases and elements may have used any of our builds. Put on one zero, their energies agreed within 0.13 meV per atom in nine of ten, but about one magnetic run in fifty ended in another state."}, "notes": ["A learned potential took the relaxation's first steps, and DFT finished it. No distortion of lower symmetry was looked for, except any that an order of spins or orbitals brings, so the crystal may be unstable against one.", "The values with spin–orbit coupling rest on a further run, with no atom moved. All the others leave it out.", "The hull is built from a list of measured and predicted phases of these elements, in the same method. Most of those were relaxed by a learned potential and then loosely by DFT, which in a few left the potential's cell as it was.", "In our tests the cohesive energies of 22 transition metals missed by 0.4 eV per atom on average, and a compound carries its elements' errors in proportion.", "The states at the Fermi level are averaged over about 0.1 eV.", "A label such as Ta1 counts that element's sites, in the structure's order.", "The formation energy is relative to bcc Ta, fcc Rh and fcc Pd (ferromagnetic in r²SCAN, unlike the real metal; the moments lower that metal by about 10 meV per Pd atom).", "Our list of phases has no other structure of this formula, so none was compared."], "structure": {"cell": {"a": 3.94, "b": 3.945, "c": 7.864}, "sites": [["Ta", "1a", 0, 0, 0], ["Ta", "2r", 0, 0.5, 0.2654], ["Rh", "1c", 0, 0, 0.5], ["Rh", "1f", 0.5, 0.5, 0], ["Rh", "1h", 0.5, 0.5, 0.5], ["Pd", "2s", 0.5, 0, 0.2534]], "relaxed_in": "r²SCAN", "before_relaxation": {"source": "a calculated one from the Alexandria database", "space_group": "Pmmm", "cell": {"a": 3.961, "b": 3.979, "c": 7.944}, "sites": [["Ta", "1a", 0, 0, 0], ["Ta", "2r", 0, 0.5, 0.2653], ["Rh", "1c", 0, 0, 0.5], ["Rh", "1f", 0.5, 0.5, 0], ["Rh", "1h", 0.5, 0.5, 0.5], ["Pd", "2s", 0.5, 0, 0.2525]]}}, "values": {"formation_energy_eV_per_atom": -0.452, "energy_above_hull_meV_per_atom": 87, "cohesive_energy_eV_per_atom": 6.5, "band_gap_eV": 0.0, "states_at_fermi_level_per_eV_per_atom": 0.73, "unenhanced_sommerfeld_coefficient_mJ_per_K2_per_mol_of_atoms": 1.73, "density_g_per_cm3": 14.46, "volume_Å3_per_atom": 15.28, "magnetic_order": "none", "formation_energy_with_spin_orbit_eV_per_atom": -0.454, "band_gap_with_spin_orbit_eV": 0.0, "states_at_fermi_level_with_spin_orbit_per_eV_per_atom": 0.73, "dimensions_of_bonding": 3, "is_polar": false, "nearest_neighbours_Å": {"Ta–Rh": 2.7, "Rh–Pd": 2.76}, "neighbours": {"Ta1": "4 Rh at 2.79 Å, 4 Pd at 2.80 Å and 4 Ta at 2.87 Å [cuboctahedron]", "Ta2": "6 Rh (4 at 2.70 and 2 at 2.87 Å), 4 Pd at 2.79 Å and 2 Ta at 2.87 Å [cuboctahedron]", "Rh1": "4 Ta at 2.70 Å, 4 Pd at 2.76 Å and 4 Rh at 2.79 Å [cuboctahedron]", "Rh2": "8 Ta (4 at 2.79 and 4 at 2.87 Å) and 4 Pd at 2.80 Å [cuboctahedron]", "Rh3": "4 Ta at 2.70 Å, 4 Pd at 2.77 Å and 4 Rh at 2.79 Å [cuboctahedron]", "Pd": "6 Rh (2 at 2.76, 2 at 2.77 and 2 at 2.80 Å) and 6 Ta (4 at 2.79 and 2 at 2.80 Å) [cuboctahedron]"}, "shortest_distances_of_other_pairs_Å": {"Pd–Pd": 3.88}, "lowest_mixture_of_other_formulas": [{"formula": "TaRh2", "space_group": "I4_1/amd", "share_of_atoms": 0.525, "formation_energy_eV_per_atom": -0.633, "structure_is_from": "our own calculations"}, {"formula": "TaPd2", "space_group": "Immm", "share_of_atoms": 0.375, "formation_energy_eV_per_atom": -0.456, "structure_is_from": "the Materials Project"}, {"formula": "Ta3Rh", "space_group": "Pm-3n", "share_of_atoms": 0.1, "formation_energy_eV_per_atom": -0.364, "structure_is_by_analogy": true}], "energy_above_that_mixture_meV_per_atom": 87}, "notes_on_the_results": {"notes": ["No lower state came from starting with parallel or opposed spins."]}, "run_times": {"relaxation_and_ground_state": ["The learned potential PET-MAD, first guess at the structure, which DFT may not use (8 atoms): 14 s on 4 vCPUs (Intel Xeon).", "r²SCAN single point, 9 runs (8 atoms): from 7 s (64 k-points, spin-polarised) to 29 s (294 k-points, spin-polarised, light settings) on 4 vCPUs, summing to 2.2 min.", "r²SCAN single point, 5 runs (16 atoms, spin-polarised, light settings): from 8 s (160 k-points) to 13 s (147 k-points) on 16 vCPUs, summing to 56 s.", "r²SCAN relaxation, 2 runs (8 atoms, 5 steps): 4 s (294 k-points) and 11 s (700 k-points) on 16 vCPUs (AMD EPYC).", "r²SCAN single point with band energies (8 atoms, 392 k-points, bands at 296 k-points): 6 s on 16 vCPUs (AMD EPYC).", "r²SCAN single point with density of states (8 atoms, 144 k-points, 1,152-point k-mesh for the density of states): 29 s on 4 vCPUs (Intel Xeon).", "r²SCAN+SOC single point with density of states (8 atoms, 144 k-points, 1,152-point k-mesh for the density of states): 16 s on 16 vCPUs (AMD EPYC).", "Together these used 36 vCPU-minutes."]}}